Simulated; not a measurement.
{"formula": "AgAuBr2", "space_group": "C2/m", "property": "Mössbauer parameters", "of": {"nucleus": "197Au"}, "method": {"name": "r²SCAN+rVV10", "program": "dft", "known_error": "Those of linear gold(I) were 11 to 38% too small, and those of square-planar gold(III) up to 1.9 mm/s off, most of all where the measured one is near zero."}, "notes": ["Spin–orbit coupling is left out, which can move the gradients at and beside Au. In our tests it moved some heavy elements' by next to nothing, and Bi's in Bi₂Se₃ by over half.", "The remaining notes are on the crystal's structure and ground state.", "r²SCAN+rVV10 puts Cu's and Ag's filled d levels too high, so such a compound's gap is typically 1 to 2 eV too narrow, and can close.", "With spin–orbit coupling a gap in r²SCAN+rVV10 is usually too narrow, so it needn't be nearer the real one than the gap without."], "structure": {"cell": {"a": 12.477, "b": 3.875, "c": 4.48, "beta": 94.15}, "sites": [["Ag", "2a", 0, 0, 0], ["Au", "2d", 0, 0.5, 0.5], ["Br", "4i", 0.3434, 0, 0.7906]], "relaxed_in": "r²SCAN+rVV10", "starting_structure": "a calculated one from the Alexandria database"}, "values": {"sites": {"Au": {"isomer_shift_mm_per_s": null, "quadrupole_splitting_mm_per_s": -3.7, "Vzz_1e21_V_per_m2": -34.6, "asymmetry": 0.22, "Vzz_axis": "towards a neighbouring Br"}}}, "ground_state": {"method": "r²SCAN+rVV10", "program": "dft", "energy_above_hull_meV_per_atom": 60, "magnetic_order": "none"}, "notes_on_the_results": {"notes": ["The parameters are for atoms at rest. Velocities are for the γ ray of 77.3 keV. The splitting has the sign of eQVzz, for the ground level's tabulated quadrupole moment Q of +547 mb (Stone, IAEA, INDC(NDS)-0833, 2021).", "At Au the isomer shift comes out as +0.76 mm/s.", "By Löwdin's projections in the DFT code, Au's d orbitals hold 9.71 electrons, and dxy + dx²−y² − (dxz + dyz)/2 − dz² is +0.22, with z along the axis of Vzz. These counts move charge from anions to cations, so they compare only between sites with like neighbours, and to about 0.03 electron. A positive imbalance makes Vzz more positive, but uneven p orbitals, which aren't counted, often outweigh it.", "The isomer shift is against a source in Pt, from the density at the nucleus by a straight line that is fitted to the measured shifts of 12 sites. It misses those by nearly a fifth of their range, so the shift isn't given as a value."]}, "run_times": {"this_property": ["r²SCAN+rVV10 single point with electric field gradients (4 atoms, 405 k-points): 10 s on 4 vCPUs (Intel Xeon).", "r²SCAN+rVV10 single point (4 atoms, 405 k-points): 10 s on 4 vCPUs (AMD EPYC).", "Together these used 80 vCPU-seconds."]}}